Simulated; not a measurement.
{"film": "amorphous In–Ga–Zn oxide (In:Ga:Zn = 10:1:1)", "defect": "one added H", "method": "Plane-wave PAW DFT in VASP 6.6.1, with the potentials In_d, Ga_d_GW, Zn, O and H, at 450 eV, in a periodic amorphous cell of about 72 metal atoms, made self-consistent at the one k-point (¼, ¼, ¼). Each run begins with a rough one in PBEsol, which in a charged cell gives a BRMIX warning, as it starts from neutral atoms. Every run is a single point at a structure that r²SCAN relaxed in our DFT code, in a cell that a learned potential had quenched. A defect's structure is a minimum from a search about one site. It needn't be the lowest there, nor its charge the stable one. The cell has one defect for about 100 O, and a uniform background cancels any charge. Its O are matched to the perfect film's by the least movement, which also names any vacant site, and a distance from the defect is from the nearest of that site and its H. r²SCAN and LAK are meta-GGAs, and HSE06 is a screened hybrid. A shift is a core electron's binding energy, as XPS sees it, less its element's mean in the perfect cell. An initial-state shift has no hole, and is that of the depth of r²SCAN's 1s level, for the metals too. A shift with the hole comes from the cost in total energy of taking an electron from one atom's O 1s, In 3d, Ga 2p or Zn 2p shell and out of the cell, while the valence electrons relax, without spin, and the atoms and the other core electrons are held. That cost less the 1s level's depth is set against its mean over eight O, or two atoms of that metal, drawn at random from the perfect cell, and the difference is added to the initial-state shift. A defect's cell is aligned with the perfect one on the levels of the half of the atoms that lie furthest from the defect. The atoms described are any hydroxyl's O, the nearest metal to any H on metal and, where electrons are trapped, the nearby metal or pair of metals whose spheres gain most s electrons in r²SCAN. Beside an H, those must also match the metals that hold the electrons in our DFT code. If that leaves no O or no metal, the most changed one is added, which is that within 4 Å whose 1s level the defect moves most, up or down. In, Ga and Zn count as bonded to O within 2.65, 2.35 and 2.5 Å, and to H within 2.45, 2.2 and 2.25, and H to O within 1.3.", "film's_making": "The film is modelled by 7 cubic, periodic and stoichiometric cells of 177 atoms, with no surface and no hydrogen of their own. A learned potential cooled each from a melt, at 30 K/ps from 1,900 to 700 K, at no pressure. Most compositions were cooled more slowly, but those like this one then tend to crystallise. 1 more of this film's cells was dropped for beginning to crystallise. r²SCAN relaxed the cells to zero pressure, though a cube keeps a shear stress of about 1 GPa, and aged them: it put a vacancy (neutral, and +2) or a proton at each O, or a hydride beside each metal atom, relaxed, undid that and relaxed again, and kept any form that was over 0.04 eV lower with no O–O or metal–metal bond. A wider search can still find lower ones. A sputtered or ALD film isn't made so, and its structure may differ.", "known_errors": "An initial-state shift can have the wrong sign beside a defect: in our first 450 or so defects, r²SCAN's hole added 0.4 to 1.0 eV at a hydroxyl, and took 0.3 to 1.0 eV from a metal with trapped electrons, 0.2 ± 0.1 from a hydride's metal and 0.1 ± 0.2 from an O beside a vacancy. Beside a charged defect that was alone, with no free carriers, the shifts would be roughly 0.2 eV higher for each positive charge and lower for each negative one, which can be 100% of them, and that isn't added. The few drawn atoms leave the zero of the shifts with a hole unsure by about 0.04 eV, or 8% of a shift of 0.5 eV. In five defects' cells, a cutoff of 600 eV or four k-points moved r²SCAN's shifts by at most 0.01 eV, or 2% of their mean size. Between gases, such shifts were within about 5% of those of PySCF with all electrons, though each metal had only two or three gases. No larger cell was tried, and no second code has repeated a film.", "lab_check": "Against hydroxyls' measured O 1s shifts in eight crystalline hydroxides and oxyhydroxides, r²SCAN's were 14% (0.16 eV) off on average, mostly too small, which passes our bar of 25%. LAK's and HSE06's were 12% off. In amorphous InGaZnO₄, ZnGa₂O₄ and ZnAl₂O₄, seven separations of O 1s from a metal's line, less the same in that metal's own oxide, were 92% (0.23 eV) off in r²SCAN, which misses that bar, though the sources themselves scatter by 0.1 to 0.3 eV. The shifts of metal–metal bonds in GaSe and InSe had the right sign and were 33% too small, but are too few for a test. No shift at a vacancy or a hydride was checked.", "series": "XPS shifts: added H atoms in amorphous In–Ga–Zn oxide (In:Ga:Zn = 10:1:1)", "cell": {"name": "cell 4, site 123", "atoms_with_no_defect": "In60 Ga6 Zn6 O105", "side_Å": 13.36, "film's_density_g/cm³": 6.57}, "charge": "−1", "hydrogen_is": "a hydroxyl", "atoms_within_4_Å_of_the_defect_or_described_below,_by_their_numbers_in_this_cell,_xyz_in_Å": "H 177: 0.00 0.00 0.00; O 123: -0.75 0.03 0.62; O 108: 1.88 1.35 -0.97; In 30: -1.35 2.11 0.45; O 125: -1.60 -0.93 -1.75; In 3: 0.51 0.14 2.54; O 92: 0.59 2.11 1.47; In 28: -2.37 -1.40 0.19; O 121: 1.43 -1.56 1.84; In 18: 0.44 -1.63 -2.25; O 173: 0.98 -2.83 -0.73; O 75: -1.22 2.39 -1.63; Zn 71: -2.01 0.80 -2.67; O 95: 1.38 -0.02 -3.16; In 2: 0.67 2.08 -2.70; O 106: -2.56 -1.26 2.30; In 56: 2.57 2.54 0.57; Zn 69: 3.11 0.46 -2.13; O 113: -1.75 -3.31 0.80; O 110: -1.13 0.88 3.56; O 155: -3.46 1.81 0.83; In 54: 2.67 4.00 -2.68", "about_this_form": ["In r²SCAN this form's highest filled level lies over the conduction edge or within 0.3 eV of it, so in a larger cell the band may take its electrons.", "Its H is bonded as at charge +1, and metals nearby trap the two further electrons. Except in Ga-rich films with no In, such forms nearly always lie over their site's form at +1 in HSE06, even with the Fermi level at the conduction edge."], "atoms": [{"line": "O 1s of atom 123", "is": "a hydroxyl's O", "neighbours_(and_how_many_O_each_metal_has)": "In at 2.17 Å (5 O), In at 2.20 Å (6 O), In at 2.31 Å (6 O); H at 0.971 Å", "from_the_defect_Å": 0.97, "in_the_perfect_film": "In at 2.15 Å (5 O), In at 2.17 Å (5 O), In at 2.27 Å (5 O), In at 2.33 Å (5 O)", "moved_from_there_Å": 0.31, "initial-state_shift_in_r²SCAN_eV": 1.17, "of_which_the_change_from_the_perfect_film_eV": 1.02, "shift_with_the_hole_eV": {"r²SCAN": 1.98, "LAK": 2.1, "HSE06": 2.02}}, {"line": "In 3d of atom 2", "is": "a metal with a share of the trapped electrons", "neighbours": "O at 2.19, 2.23, 2.27, 2.34 and 2.53 Å; nearest metal In at 2.77 Å", "from_the_defect_Å": 3.47, "in_the_perfect_film": "O at 2.14, 2.20, 2.20, 2.21, 2.23 and 2.27 Å; nearest metal In at 3.00 Å", "moved_from_there_Å": 0.32, "s_electrons_gained_in_r²SCAN": 0.14, "initial-state_shift_in_r²SCAN_eV": 0.41, "of_which_the_change_from_the_perfect_film_eV": 0.03, "shift_with_the_hole_eV": {"r²SCAN": -0.38, "LAK": -0.4, "HSE06": -0.52}}, {"line": "In 3d of atom 54", "is": "a metal with a share of the trapped electrons", "neighbours": "O at 2.05, 2.10, 2.16 and 2.28 Å; nearest metal In at 2.77 Å", "from_the_defect_Å": 5.5, "in_the_perfect_film": "O at 2.05, 2.05, 2.07, 2.15 and 2.23 Å; nearest metal In at 3.00 Å", "moved_from_there_Å": 0.33, "s_electrons_gained_in_r²SCAN": 0.08, "initial-state_shift_in_r²SCAN_eV": -0.22, "of_which_the_change_from_the_perfect_film_eV": 0.0, "shift_with_the_hole_eV": {"r²SCAN": -0.9, "LAK": -1.01, "HSE06": -1.05}}], "other_atoms_within_4_Å": {"columns": "the atom (and its neighbours), its distance from the defect in Å, its initial-state shift in r²SCAN, and the change in that from the perfect film, in eV", "rows": ["O 108 (In2Zn, was In3Zn) 2.51 -0.51 -0.65", "In 30 (5 O) 2.55 0.28 0.09", "O 125 (In2Zn2) 2.55 0.48 0.29", "In 3 (6 O, was 5 O) 2.60 -0.03 -0.06", "O 92 (In4) 2.64 -0.03 -0.20", "In 28 (6 O, was 5 O) 2.76 0.00 0.21", "O 121 (In3) 2.81 -0.54 -0.06", "In 18 (5 O) 2.81 0.44 0.09", "O 173 (In3) 3.09 0.24 0.23", "O 75 (In3Zn) 3.14 0.56 0.03", "Zn 71 (4 O) 3.44 0.31 0.03", "O 95 (In3Zn) 3.44 0.11 -0.25", "O 106 (In3) 3.66 -0.68 -0.06", "In 56 (6 O) 3.66 -0.33 -0.30", "Zn 69 (4 O) 3.80 -0.41 -0.13", "O 113 (In3Ga) 3.83 -0.26 -0.04", "O 110 (In3) 3.84 -0.43 -0.09", "O 155 (In3) 3.99 0.13 0.13"]}, "initial-state_shifts_in_r²SCAN_of_the_cell's_104_O_other_than_a_hydroxyl's": {"mean_change_from_the_perfect_film_of_the_11_within_4_Å_eV": -0.06, "greatest_eV": {"here": 0.83, "at_the_same_sites_in_the_perfect_film": 0.85}, "number_over_+0.8_eV": {"here": 1, "at_the_same_sites_in_the_perfect_film": 1}}, "rough_addition_to_the_shifts_beside_the_defect_if_it_were_alone,_with_no_background_or_free_carriers,_as_a_point_charge_in_the_film's_calculated_static_permittivity_eV": -0.18, "mean_seconds_for_one_hole_on_16_vCPUs,_with_the_last_two_starting_from_r²SCAN's_orbitals": {"the start in PBEsol": 204, "r²SCAN": 336, "LAK": 366, "HSE06": 2307}, "run_times": ["r²SCAN ground state, with core levels and field gradients, in VASP, 2 runs (177 to 178 atoms): 508 to 661 s each on 16 vCPUs (AMD EPYC, Intel Xeon).", "single points with a core hole in r²SCAN, then LAK, then HSE06, in VASP, 3 runs (178 atoms): 2,273 to 4,415 s each on 16 vCPUs (AMD EPYC).", "LAK ground state, with core levels and field gradients, in VASP (178 atoms): 932 s on 16 vCPUs (AMD EPYC).", "HSE06 ground state, with core levels and field gradients, in VASP (178 atoms): 3,615 s on 16 vCPUs (AMD EPYC)."]}